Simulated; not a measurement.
{"formula": "Y12Ni6Pd", "space_group": "Im-3", "property": "a calculation that gave no result", "of": {"calculation": "magnetocrystalline anisotropy", "settings": {"functional": "r2SCAN", "self-consistent": false}}, "method": {"name": "magnetocrystalline anisotropy, for the crystal as relaxed in r²SCAN", "program": "dft"}, "caution": "The crystal's structure or ground state is in some doubt; see the notes after the results.", "structure": {"cell": {"a": 9.64}, "sites": [["Y", "24g", 0, 0.1865, 0.3008], ["Ni", "12e", 0.1227, 0, 0.5], ["Pd", "2a", 0, 0, 0]], "relaxed_in": "r²SCAN", "starting_structure": "a calculated one from the Alexandria database"}, "ground_state": {"method": "r²SCAN", "program": "dft", "energy_above_hull_meV_per_atom": 39, "magnetic_order": "ferromagnetic", "kind_of_order_is_decided_in_this_method": false}, "notes_on_the_results": {"notes": ["No orbital moments are given, since the spins' response to spin–orbit coupling could not be solved. By its cubic symmetry the crystal has no anisotropy of second order.", "The remaining notes are on the crystal's structure and ground state.", "The magnetic order is undecided, since the lowest states are too close to rank with confidence. DFT often gives a metal weak moments that the real one lacks, so this one's may not be real."]}, "run_times": {"this_calculation": ["r²SCAN single point with force-theorem magnetic anisotropy, stopped by an error (19 atoms, 5×5×5 k-mesh, spin-polarised): 85 s on 16 vCPUs (Intel Xeon)."]}}